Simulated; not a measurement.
{"material": "amorphous Ti₇₂Ta₁₄Te₁₄ oxide", "family": "optical oxide films and glasses", "design": {"base": "Ti", "second": "Ta", "second_percent": 14, "third": "Te", "third_percent": 14, "fourth": null, "fourth_percent": 0}, "nominal_atomic_percent": {"O": 67.43, "Ta": 4.56, "Te": 4.56, "Ti": 23.45}, "method": "One cell of this glass, which learned potentials quenched from the melt and DFT then relaxed. One cell's values scatter about the glass's. Springs kept the hot anions from pairing. So fast a quench leaves more disorder than a real glass has, and the composition may really crystallise or unmix. VASP then calculated the cells in r²SCAN+rVV10 at one k-point, without spin. A cell counts as relaxed if no force is over 0.15 eV/Å. A learned potential proposes how the ions follow a strain or a field, and directions in which it slides are pinned. That can leave one cell's modulus a fifth too high. The moduli are Voigt's averages, an upper bound. Neighbours are counted within 1.32 times the cation's usual distance to its three nearest anions, and their means are over the cations. The mean bond length averages each kind of bond's median. The formation energy is from the elements' crystals and molecules, whose runs had their own cutoff and k-meshes, with no correction. The electrons' responses are plain r²SCAN's. The spectrum is of independent electrons on a finer mesh, with the empty bands raised by HSE06's shift. Tauc's line is fitted where α is 30,000 to 200,000 per cm, and no gap is given where it ends well below the cells' lowest transitions. The index is at 633 nm, from ε∞ in a finite field, with that spectrum's dispersion.", "check_against_measurements": {"summary": "Against measurements on dense films and bulk glasses of oxides and oxynitrides, this method's mean error, and its root-mean-square error in a change, were: density 1% low and 5% (45 cases); Young's modulus 18% low and 21% (29 cases); index 1% high and 3% (34 cases); dielectric constant κ 3% low and 37% (76 cases); Tauc gap 13% low and 23% (31 cases, and 1 with no value). Over amorphous materials of all sorts, they were 1% high and 2% for 50 bond lengths, and 1% high and 13% for 53 coordination numbers. No formation energy or thermal conductivity was compared.", "properties": {"density": {"bar": "met", "least_change_taken_as_resolved": "12%"}, "Young's modulus": {"bar": "missed, with an error in a change of 21% (23% among films), against a bar of 11% and 64% for predicting no change", "least_change_taken_as_resolved": "26%"}, "refractive index": {"bar": "missed, with an error in a change of 4.1% among films, against a bar of 3.5% and 19% for predicting no change", "least_change_taken_as_resolved": "7%"}, "dielectric constant κ": {"bar": "missed, with an error in a change of 37% (45% among films), against a bar of 15% and 90% for predicting no change", "least_change_taken_as_resolved": "57%"}, "Tauc gap": {"bar": "missed, with an error in a change of 23%, against a bar of 9% and 39% for predicting no change", "least_change_taken_as_resolved": "26%"}, "mean bond length": {"bar": "missed, with an error in a change of 2.7% among films, against a bar of 2% and 22% for predicting no change", "least_change_taken_as_resolved": "4%"}, "mean coordination number": {"bar": "missed, with an error in a change of 13% (15% among films), against a bar of 10% and 69% for predicting no change", "least_change_taken_as_resolved": "17%"}}}, "atoms_in_the_cell": {"O": 66, "Ta": 4, "Te": 5, "Ti": 23}, "density_g_per_cm3": 4.982, "youngs_modulus_gpa": 117.182, "mean_coordination": 5.562, "mean_bond_length_angstrom": 1.955, "formation_energy_ev_per_atom": -2.929, "static_dielectric_constant": 30.029, "refractive_index": 2.393, "tauc_gap_ev": 3.66, "bulk_modulus_gpa": 76.681, "shear_modulus_gpa": 47.049, "electronic_dielectric_constant": 5.38, "hse06_gap_between_levels_at_gamma_ev": 3.505, "failures": [], "structure_from_the_learned_potential": {"cubic_cell_side_angstrom": 10.547, "positions_angstrom": {"O": [[10.398, 10.322, 3.798], [8.498, 4.141, 9.042], [3.584, 1.147, 7.662], [2.751, 0.935, 10.495], [2.186, 3.237, 3.069], [1.425, 4.492, 7.984], [0.241, 10.52, 0.452], [7.579, 5.935, 7.243], [7.357, 5.101, 3.284], [5.791, 0.533, 5.757], [5.466, 6.966, 4.526], [6.226, 4.222, 9.955], [3.727, 3.424, 8.992], [6.816, 7.859, 1.35], [8.753, 9.637, 1.808], [8.135, 6.377, 10.249], [6.774, 3.202, 1.681], [8.135, 7.592, 4.563], [3.721, 2.513, 5.654], [10.537, 6.637, 7.07], [0.322, 8.942, 6.197], [6.131, 2.292, 7.768], [0.271, 4.92, 10.199], [9.003, 8.314, 7.855], [6.568, 7.761, 8.914], [3.372, 5.907, 3.629], [2.168, 0.05, 2.374], [8.354, 0.097, 5.195], [8.269, 9.502, 9.997], [7.503, 1.478, 10.306], [2.253, 0.152, 5.282], [8.991, 1.483, 2.088], [1.816, 8.261, 3.725], [2.05, 7.967, 0.96], [6.979, 8.559, 6.557], [9.304, 5.582, 5.263], [4.847, 3.952, 3.96], [4.483, 9.264, 4.983], [1.409, 5.735, 1.783], [5.636, 10.037, 8.525], [1.243, 2.157, 8.208], [4.51, 8.496, 0.037], [2.995, 5.746, 10.531], [1.811, 7.146, 8.655], [9.715, 3.491, 6.922], [10.352, 7.816, 10.031], [4.849, 5.549, 1.551], [1.328, 5.333, 5.101], [1.064, 9.952, 8.514], [9.217, 2.647, 4.484], [9.932, 1.934, 9.692], [4.244, 2.794, 1.165], [3.311, 4.712, 6.514], [4.172, 8.079, 2.537], [1.196, 2.693, 0.908], [6.665, 9.575, 3.341], [2.948, 7.295, 6.244], [7.031, 1.685, 3.55], [1.406, 2.992, 5.601], [9.457, 7.046, 2.059], [9.077, 3.799, 1.132], [4.116, 1.309, 3.349], [5.624, 0.306, 1.327], [5.0, 5.994, 9.033], [9.996, 4.496, 3.178], [8.064, 0.5, 7.646]], "Ta": [[10.344, 3.557, 8.686], [2.874, 4.076, 4.653], [3.449, 7.764, 4.532], [2.69, 1.81, 1.717]], "Te": [[0.366, 0.165, 5.632], [4.988, 1.3, 8.931], [7.305, 1.567, 6.236], [4.69, 7.966, 8.806], [0.9, 9.205, 2.247]], "Ti": [[4.386, 4.558, 10.242], [7.528, 9.424, 8.262], [10.324, 3.896, 5.221], [1.161, 6.643, 10.339], [8.826, 6.148, 3.547], [5.501, 8.997, 1.615], [7.055, 5.742, 8.993], [0.312, 8.313, 8.134], [0.385, 4.252, 1.49], [8.682, 7.042, 6.398], [8.979, 0.442, 0.44], [1.154, 0.838, 9.604], [5.635, 1.829, 2.284], [3.992, 0.764, 5.159], [2.755, 3.01, 7.378], [8.29, 0.143, 3.363], [1.745, 5.96, 6.863], [5.479, 5.431, 3.291], [6.401, 8.596, 4.884], [7.717, 3.219, 10.504], [3.171, 6.548, 1.724], [8.547, 7.88, 0.67], [8.387, 3.136, 2.838]]}}, "structure_relaxed_by_dft": {"cubic_cell_side_angstrom": 10.545, "positions_angstrom": {"O": [[10.389, 10.335, 3.803], [8.526, 4.113, 9.064], [3.635, 1.138, 7.599], [2.794, 0.91, 10.484], [2.082, 3.307, 2.974], [1.399, 4.478, 7.919], [0.265, 10.514, 0.483], [7.557, 5.909, 7.269], [7.358, 5.106, 3.282], [5.804, 0.552, 5.758], [5.466, 6.998, 4.522], [6.216, 4.208, 9.946], [3.733, 3.457, 8.95], [6.803, 7.907, 1.326], [8.742, 9.645, 1.802], [8.114, 6.332, 10.302], [6.791, 3.213, 1.692], [8.136, 7.58, 4.597], [3.745, 2.562, 5.65], [10.528, 6.646, 7.022], [0.301, 8.965, 6.205], [6.16, 2.269, 7.768], [0.326, 4.866, 10.201], [8.992, 8.275, 7.863], [6.569, 7.769, 8.961], [3.369, 5.912, 3.628], [2.186, 0.047, 2.367], [8.297, 0.049, 5.193], [8.304, 9.502, 9.988], [7.513, 1.486, 10.308], [2.241, 0.159, 5.288], [9.005, 1.483, 2.095], [1.833, 8.278, 3.714], [2.04, 7.974, 0.953], [6.941, 8.546, 6.592], [9.262, 5.528, 5.286], [4.82, 3.93, 3.867], [4.485, 9.294, 4.976], [1.384, 5.757, 1.788], [5.658, 10.044, 8.547], [1.296, 2.15, 8.223], [4.489, 8.521, 0.047], [2.99, 5.736, 0.008], [1.78, 7.112, 8.651], [9.717, 3.412, 6.931], [10.328, 7.785, 10.031], [4.866, 5.59, 1.555], [1.305, 5.308, 5.06], [1.074, 9.921, 8.531], [9.226, 2.61, 4.475], [9.947, 1.852, 9.652], [4.228, 2.849, 1.153], [3.294, 4.746, 6.452], [4.176, 8.08, 2.536], [1.208, 2.647, 0.819], [6.667, 9.584, 3.326], [2.921, 7.318, 6.238], [7.029, 1.69, 3.56], [1.42, 2.967, 5.565], [9.421, 7.043, 2.075], [9.132, 3.766, 1.132], [4.072, 1.358, 3.393], [5.573, 0.365, 1.38], [5.001, 6.012, 9.076], [9.988, 4.483, 3.191], [8.087, 0.486, 7.636]], "Ta": [[10.354, 3.519, 8.697], [2.869, 4.064, 4.605], [3.459, 7.782, 4.527], [2.695, 1.814, 1.688]], "Te": [[0.361, 0.178, 5.626], [5.001, 1.298, 8.908], [7.33, 1.562, 6.241], [4.698, 7.977, 8.831], [0.916, 9.211, 2.219]], "Ti": [[4.381, 4.547, 10.26], [7.538, 9.412, 8.261], [10.314, 3.874, 5.234], [1.135, 6.608, 10.338], [8.83, 6.144, 3.566], [5.489, 9.036, 1.631], [7.038, 5.747, 9.022], [0.311, 8.298, 8.123], [0.452, 4.204, 1.544], [8.665, 7.006, 6.41], [8.989, 0.449, 0.419], [1.182, 0.816, 9.605], [5.615, 1.883, 2.357], [3.987, 0.779, 5.224], [2.766, 3.032, 7.354], [8.31, 0.148, 3.35], [1.738, 5.962, 6.819], [5.482, 5.455, 3.286], [6.413, 8.65, 4.897], [7.719, 3.232, 10.525], [3.158, 6.568, 1.722], [8.543, 7.878, 0.671], [8.41, 3.148, 2.831]]}}, "run_times": ["melt and quench on the learned potential PET-MAD-S 1.6 (with VASP's single points, to correct its pressure), 6 runs (98 to 101 atoms): 5,532 to 7,278 s each on 4 vCPUs (AMD EPYC).", "r²SCAN+rVV10 relaxation in VASP, 6 runs (98 to 101 atoms): 608 to 3,008 s each on 16 vCPUs (AMD EPYC).", "r²SCAN response to a field in VASP, 4 runs (98 to 101 atoms): 1,251 to 1,910 s each on 16 vCPUs (AMD EPYC, Intel Xeon).", "r²SCAN+rVV10 force constants in VASP, 4 runs (98 to 101 atoms): 485 to 988 s each on 16 vCPUs (AMD EPYC, Intel Xeon).", "r²SCAN+rVV10 elastic constants in VASP, 4 runs (98 to 101 atoms): 881 to 1,637 s each on 16 vCPUs (AMD EPYC, Intel Xeon).", "HSE06 levels in VASP, 4 runs (98 to 101 atoms): 207 to 288 s each on 16 vCPUs (AMD EPYC, Intel Xeon).", "r²SCAN optical spectrum in VASP, 4 runs (98 to 101 atoms): 610 to 878 s each on 16 vCPUs (AMD EPYC).", "r²SCAN+rVV10 elastic constants in VASP, with no result, 2 runs: 898 to 1,762 s each on 16 vCPUs (AMD EPYC)."]}